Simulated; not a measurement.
{"formula": "NaSiP", "space_group": "Cmcm", "property": "electric field gradients and quadrupole couplings", "method": {"name": "r²SCAN", "program": "dft", "known_error": "In our tests on 74 crystals, 83 quadrupole couplings of various elements lay typically 10% from the measured ones, and within 25% four times in five, though small ones can be far off."}, "notes": ["The gradients are for atoms at rest. Vzz is the tensor's principal value of largest size. A coupling is the size of eQVzz/h, for the isotope's tabulated quadrupole moment Q (Stone, IAEA, INDC(NDS)-0833, 2021)."], "caution": "Some of these results are doubtful; see the notes after them.", "values": {"sites": {"Na": {"Vzz_1e21_V_per_m2": 0.53, "asymmetry": 0.47, "Vzz_axis": "along b (towards a neighbouring P)", "isotope": "23Na", "quadrupole_coupling_size_MHz": 1.34, "highest_NQR_line_MHz": 0.691}, "Si": {"Vzz_1e21_V_per_m2": -1.22, "asymmetry": 0.01}, "P": {"Vzz_1e21_V_per_m2": -7.38, "asymmetry": 0.53}}}, "structure": {"cell": {"a": 3.519, "b": 15.875, "c": 4.297}, "sites": [["Na", "4c", 0, 0.1815, 0.25], ["Si", "4c", 0, 0.9607, 0.25], ["P", "4c", 0, 0.3714, 0.25]], "relaxed_in": "r²SCAN", "starting_structure": "a calculated one from the Alexandria database"}, "ground_state": {"method": "r²SCAN", "program": "dft", "energy_above_hull_meV_per_atom": 43, "magnetic_order": "none"}, "notes_on_the_results": {"notes": ["At Si and P, a coarser mesh of k-points may change the gradient by up to a quarter, or by 0.04 × 10²¹ V/m² where it is small.", "The remaining notes are on the crystal's structure and ground state.", "The ground state's bands, in r²SCAN, touch or overlap only slightly, and that functional can close a real gap."]}, "run_times": {"this_property": ["r²SCAN single point with electric field gradients (6 atoms, 3,600 k-points): 10 s on 16 vCPUs (Intel Xeon).", "r²SCAN single point with electric field gradients (6 atoms, 1,600 k-points): 36 s on 4 vCPUs (Intel Xeon).", "Together these used 5.1 vCPU-minutes."]}}